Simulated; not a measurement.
{"material": "amorphous SiO₂/largely crystalline HfO₂ with an oxide layer of 50% Ga and 50% Ta", "family": "dipole layers between amorphous silica and largely crystalline hafnia", "design": {"dopant": "Ta", "codopant": "Ga", "share": 50}, "added_cations_1e14_per_cm2": {"Ga": 3.63, "Ta": 3.63}, "method": "Learned potentials made this structure. NEP89 quenched the two films, and PET-MAD relaxed them, and then, with every mass set to 25 u, melted the middle of the stack at 5000 K, held it at 3200 K for 4.5 ps, cooled it to 1400 K in 9 ps and then to 100 K, and relaxed it. r²SCAN at 500 eV (PAW, Γ point, dipole correction) then relaxed it for up to 12 steps, towards 0.12 eV/Å. Atoms tagged 0 stayed where the potentials put them, and those tagged 2 moved as one body. The undoped stacks' and crystalline oxides' values were calculated beforehand in the DFT code, with the same PAW files. A threshold shift is the vacuum step of a blank, which is the same stack with a layer of HfO₂, less this stack's.", "check_against_measurements": "This method missed its check: for six elements, differences between mean shifts were 0.32 V off, where 0.25 was allowed and predicting no change gives 0.44. That supports a large change's direction, and not its size. The other quantities are unchecked. No measured shift was compared for Ga.", "limits": "There is no silicon channel, gate metal or fixed charge, and the layer was put at the interface by hand. The potentials have no explicit long-range electrostatics. PET-MAD's energies favour large dipoles more than r²SCAN's do, so it probably exaggerates differences between layers. The slab's free faces can set its gap. The melt's height is fixed by an assumed volume for each oxide, which the added thickness mostly repeats.", "note": "This is one small glass. Its step scatters from glass to glass by 0.6 to 1.2 V, depending on the layer, so only the mean of many is a prediction. A state's shares are as the DFT code divides it among the atoms, and another division would give other shares.", "zero_of_the_shifts": "The blank only adds HfO₂ to HfO₂, which should shift nothing, yet its vacuum step lies 0.26 ± 0.05 V from that of the stack with no layer, for an unknown cause. So the zero of these shifts is unsure by about that much, and those from the blank were mostly more negative than the measured ones.", "threshold_shift_of_all_cells_V": {"mean": 0.022, "standard_error": 0.058, "cells": 127, "mean_from_the_stack_with_no_layer": 0.29}, "r2SCAN": {"vacuum_step_hafnia_less_silica_eV": -0.667, "slab_gap_eV": 3.879, "highest_filled_state_shares": {"O": 0.95, "Si": 0.0, "Hf": 0.04, "Ga": 0.0, "Ta": 0.0}, "lowest_empty_state_shares": {"O": 0.35, "Si": 0.0, "Hf": 0.1, "Ga": 0.01, "Ta": 0.54}, "threshold_shift_V": -0.599, "largest_force_left_eV_per_angstrom": 0.877, "dopants": {"Ga": {"effective_coordination_number": 3.84, "oxygen_bond_angstrom": 1.863, "share_of_its_oxygens_on_Si": 0.06, "share_of_its_oxygens_on_Hf": 0.88}, "Ta": {"effective_coordination_number": 5.55, "oxygen_bond_angstrom": 1.975, "share_of_its_oxygens_on_Si": 0.18, "share_of_its_oxygens_on_Hf": 0.77}}, "Si_O_Si_bridges": 45, "oxygens_on_one_Si": 6, "O_O_bonds": 0}, "structure_from_the_learned_potentials": {"cell_angstrom": [10.5, 10.5, 29.0], "elements": "O O Si O O O O O O Si Si O Si Si Si O O O Si O O O Si O O O Si Si O O Si O O O Si O Si O O Si O O O O O Si O Si O Si Si O O Si Si Si O O O O O Si O O O O Si Si O O O O Hf O O Hf Hf O O Hf O O O Hf O O O O O O O O O Hf O O O Hf Hf O O Hf O Hf O O Hf O Hf O Hf O O O Hf O Hf Hf O O O O O Hf Hf O Hf Hf Hf Hf O O O O O O Hf O O O O Hf O O O O O Ga O Ga O O Ga O Ta O Ta O O Ta Ta O Ga O O O O O", "tags": "011110111000001011111011111000010110111000100010011000110110111011010101211221211111222112112222112221111222212121111222221121121111112211222222111111111111111111111111", "positions_angstrom": [[4.499, 5.243, 8.016], [1.68, 2.438, 9.904], [5.477, 5.623, 12.393], [6.357, 0.477, 13.779], [2.439, 8.778, 11.746], [5.368, 9.921, 7.846], [6.468, 4.601, 13.129], [8.93, 0.553, 10.125], [9.603, 6.223, 10.894], [0.792, 3.009, 8.666], [7.914, 2.068, 6.392], [8.447, 5.785, 8.525], [2.76, 0.124, 5.652], [0.438, 2.083, 5.881], [8.656, 6.84, 9.743], [2.792, 8.955, 5.238], [1.322, 5.814, 12.188], [9.167, 8.396, 9.49], [10.204, 6.004, 12.398], [7.163, 7.076, 10.255], [10.329, 9.44, 11.594], [0.823, 3.657, 5.497], [3.794, 9.382, 11.081], [6.039, 0.981, 9.863], [9.141, 8.09, 16.254], [7.657, 2.764, 10.867], [1.313, 2.2, 11.502], [3.788, 9.513, 8.039], [1.086, 4.467, 7.948], [6.609, 2.054, 5.387], [2.963, 7.455, 6.069], [5.059, 8.423, 10.833], [4.731, 3.863, 5.762], [6.144, 7.117, 12.717], [4.521, 4.812, 9.622], [4.02, 1.155, 5.233], [2.599, 4.883, 11.897], [9.936, 7.245, 13.416], [4.329, 10.464, 12.14], [8.201, 5.135, 7.068], [9.337, 1.757, 5.639], [6.716, 5.608, 6.499], [1.031, 9.311, 13.918], [8.079, 3.522, 7.096], [2.84, 0.066, 7.271], [6.01, 0.874, 8.261], [5.392, 5.559, 10.77], [5.057, 2.26, 5.919], [9.622, 5.495, 6.298], [9.107, 2.141, 10.466], [6.082, 2.388, 10.688], [3.342, 8.028, 7.546], [1.396, 0.926, 5.191], [5.08, 5.308, 6.487], [1.224, 9.689, 12.359], [6.518, 8.013, 11.378], [7.493, 1.018, 7.582], [1.69, 0.744, 12.097], [3.887, 5.376, 12.831], [1.676, 6.366, 6.086], [3.03, 4.902, 10.303], [4.985, 1.047, 13.11], [9.76, 3.018, 9.272], [4.261, 6.503, 5.688], [3.388, 9.818, 9.584], [9.526, 4.678, 13.02], [0.707, 5.04, 6.435], [9.01, 9.526, 10.679], [0.707, 1.94, 7.464], [2.155, 3.35, 12.28], [5.08, 1.998, 7.532], [5.21, 3.352, 9.739], [9.078, 4.668, 22.27], [5.5, 10.323, 20.238], [6.767, 9.139, 15.79], [3.826, 2.081, 23.375], [7.326, 2.082, 23.377], [3.997, 9.524, 15.803], [5.575, 6.03, 23.75], [3.983, 5.52, 16.485], [1.951, 10.149, 20.009], [3.752, 10.042, 18.17], [1.024, 6.271, 15.304], [8.062, 4.189, 14.243], [0.322, 8.805, 21.994], [9.079, 3.226, 23.799], [3.826, 8.804, 21.991], [3.767, 4.803, 18.342], [9.984, 3.339, 15.611], [3.83, 6.082, 21.791], [5.549, 1.022, 16.504], [9.083, 9.994, 20.084], [7.32, 8.803, 21.992], [9.07, 9.917, 22.277], [7.324, 6.084, 21.791], [9.071, 0.782, 23.749], [1.994, 4.781, 20.089], [8.994, 8.836, 18.302], [5.574, 9.92, 22.28], [7.33, 3.554, 21.983], [2.075, 3.224, 23.793], [0.284, 1.004, 19.696], [5.769, 2.052, 19.066], [3.917, 0.999, 19.585], [8.463, 7.108, 19.21], [0.326, 6.085, 21.79], [5.578, 4.67, 22.268], [5.575, 0.785, 23.756], [0.323, 7.327, 23.38], [8.039, 5.782, 15.268], [3.824, 7.328, 23.38], [5.643, 6.936, 16.389], [9.07, 8.472, 23.804], [5.65, 5.128, 20.194], [0.352, 6.179, 19.686], [2.205, 7.34, 19.909], [3.951, 6.324, 19.692], [0.324, 2.081, 23.374], [2.074, 6.028, 23.746], [3.828, 3.552, 21.982], [2.074, 0.782, 23.747], [0.322, 0.833, 21.79], [7.047, 9.479, 18.322], [7.25, 0.685, 19.555], [7.321, 7.328, 23.381], [2.368, 4.155, 16.402], [6.41, 2.889, 17.229], [2.074, 9.916, 22.275], [5.272, 8.706, 17.386], [2.041, 8.724, 18.368], [10.468, 10.462, 17.96], [8.928, 1.987, 19.877], [2.12, 2.209, 19.863], [9.372, 4.816, 20.175], [3.832, 0.833, 21.792], [2.074, 8.471, 23.802], [10.276, 1.43, 16.395], [1.355, 8.657, 16.465], [7.322, 0.834, 21.793], [0.326, 3.554, 21.98], [5.571, 8.475, 23.809], [2.078, 4.668, 22.268], [9.074, 6.03, 23.748], [5.577, 3.228, 23.795], [5.28, 4.176, 16.213], [7.795, 4.093, 17.879], [10.191, 2.287, 11.677], [0.604, 4.693, 16.075], [7.972, 1.277, 17.393], [6.944, 6.452, 19.921], [3.513, 7.342, 17.699], [0.289, 2.587, 18.186], [7.369, 7.363, 15.67], [0.217, 7.884, 18.67], [0.26, 7.976, 15.1], [0.628, 5.037, 17.994], [3.573, 0.78, 16.058], [7.305, 2.548, 15.252], [3.377, 2.112, 17.774], [2.142, 3.59, 18.456], [7.246, 0.545, 15.46], [9.106, 0.34, 15.17], [9.126, 3.534, 18.912], [7.641, 9.194, 11.565], [5.503, 7.547, 19.277], [3.972, 1.459, 14.321], [5.376, 2.278, 12.131], [1.667, 1.048, 15.971]]}, "structure_after_r2SCAN": {"cell_angstrom": [10.5, 10.5, 29.0], "elements": "O O Si O O O O O O Si Si O Si Si Si O O O Si O O O Si O O O Si Si O O Si O O O Si O Si O O Si O O O O O Si O Si O Si Si O O Si Si Si O O O O O Si O O O O Si Si O O O O Hf O O Hf Hf O O Hf O O O Hf O O O O O O O O O Hf O O O Hf Hf O O Hf O Hf O O Hf O Hf O Hf O O O Hf O Hf Hf O O O O O Hf Hf O Hf Hf Hf Hf O O O O O O Hf O O O O Hf O O O O O Ga O Ga O O Ga O Ta O Ta O O Ta Ta O Ga O O O O O", "tags": "011110111000001011111011111000010110111000100010011000110110111011010101211221211111222112112222112221111222212121111222221121121111112211222222111111111111111111111111", "positions_angstrom": [[4.499, 5.243, 8.016], [1.745, 2.458, 9.846], [5.557, 5.663, 12.263], [6.471, 0.684, 13.444], [2.709, 8.65, 11.718], [5.368, 9.921, 7.846], [6.663, 4.65, 12.737], [9.062, 0.522, 10.057], [10.048, 6.239, 10.567], [0.792, 3.009, 8.666], [7.914, 2.068, 6.392], [8.447, 5.785, 8.525], [2.76, 0.124, 5.652], [0.438, 2.083, 5.881], [8.82, 6.798, 9.715], [2.792, 8.955, 5.238], [1.571, 5.7, 12.026], [9.09, 8.377, 9.371], [10.463, 5.961, 12.122], [7.533, 6.882, 10.652], [10.633, 9.31, 11.225], [0.823, 3.657, 5.497], [4.017, 9.361, 11.051], [6.086, 1.099, 9.839], [9.462, 8.18, 15.808], [7.823, 2.643, 11.032], [1.469, 2.121, 11.432], [3.788, 9.513, 8.039], [1.086, 4.467, 7.948], [6.609, 2.054, 5.387], [2.963, 7.455, 6.069], [5.415, 8.565, 10.792], [4.731, 3.863, 5.762], [6.207, 7.2, 12.794], [4.688, 4.866, 9.587], [4.02, 1.155, 5.233], [2.8, 4.703, 11.867], [10.238, 7.204, 13.126], [4.433, 10.548, 12.022], [8.201, 5.135, 7.068], [9.337, 1.757, 5.639], [6.716, 5.608, 6.499], [1.098, 9.434, 13.654], [8.079, 3.522, 7.096], [2.84, 0.066, 7.271], [6.01, 0.874, 8.261], [5.288, 5.921, 10.676], [5.057, 2.26, 5.919], [9.622, 5.495, 6.298], [9.242, 2.073, 10.521], [6.268, 2.513, 10.63], [3.342, 8.028, 7.546], [1.396, 0.926, 5.191], [5.08, 5.308, 6.487], [1.441, 9.61, 12.111], [6.789, 8.04, 11.43], [7.493, 1.018, 7.582], [1.922, 0.631, 11.801], [4.042, 5.299, 12.824], [1.676, 6.366, 6.086], [3.275, 4.579, 10.309], [5.043, 1.221, 12.909], [9.792, 3.014, 9.325], [4.261, 6.503, 5.688], [3.479, 9.758, 9.592], [9.673, 4.683, 12.681], [0.707, 5.04, 6.435], [9.196, 9.493, 10.561], [0.707, 1.94, 7.464], [2.293, 3.216, 12.3], [5.08, 1.998, 7.532], [5.758, 3.662, 9.653], [9.129, 4.545, 21.72], [5.574, 10.186, 19.673], [6.899, 9.084, 15.164], [3.878, 1.958, 22.825], [7.378, 1.959, 22.827], [4.119, 9.566, 15.259], [5.627, 5.907, 23.2], [3.796, 5.576, 15.89], [1.996, 10.052, 19.535], [3.831, 10.065, 17.633], [1.497, 6.296, 15.012], [8.224, 4.222, 13.967], [0.374, 8.682, 21.444], [9.13, 3.103, 23.249], [3.877, 8.681, 21.441], [3.69, 4.856, 17.788], [9.962, 3.445, 15.189], [3.882, 5.959, 21.242], [5.648, 0.978, 16.133], [9.116, 9.908, 19.547], [7.372, 8.68, 21.442], [9.122, 9.794, 21.727], [7.376, 5.961, 21.242], [9.123, 0.659, 23.2], [1.946, 4.609, 19.57], [9.069, 8.729, 17.756], [5.625, 9.797, 21.73], [7.382, 3.431, 21.434], [2.127, 3.1, 23.243], [0.32, 0.951, 19.178], [5.854, 2.01, 18.665], [4.068, 0.989, 19.099], [8.661, 6.967, 18.674], [0.378, 5.961, 21.24], [5.63, 4.547, 21.718], [5.626, 0.662, 23.206], [0.374, 7.204, 22.83], [8.058, 5.921, 14.831], [3.876, 7.205, 22.83], [5.372, 7.002, 15.51], [9.122, 8.349, 23.254], [5.698, 4.961, 19.64], [0.344, 6.145, 19.159], [2.314, 7.155, 19.401], [4.139, 6.27, 19.143], [0.376, 1.958, 22.824], [2.126, 5.905, 23.196], [3.88, 3.429, 21.432], [2.126, 0.658, 23.197], [0.374, 0.71, 21.241], [7.146, 9.474, 17.679], [7.335, 0.606, 19.024], [7.372, 7.205, 22.831], [2.364, 3.955, 15.901], [6.245, 2.961, 16.759], [2.126, 9.792, 21.725], [5.335, 8.669, 16.782], [2.18, 8.653, 18.017], [10.44, 10.492, 17.433], [8.97, 1.915, 19.408], [2.171, 2.061, 19.245], [9.366, 4.729, 19.634], [3.884, 0.71, 21.243], [2.126, 8.348, 23.253], [10.303, 1.452, 15.952], [1.631, 8.707, 16.101], [7.373, 0.711, 21.244], [0.378, 3.43, 21.43], [5.623, 8.352, 23.259], [2.13, 4.544, 21.718], [9.126, 5.907, 23.198], [5.628, 3.105, 23.245], [5.205, 4.305, 15.735], [7.638, 4.134, 17.524], [10.362, 2.149, 11.693], [0.702, 4.725, 15.581], [8.052, 1.372, 16.937], [7.152, 6.107, 19.245], [3.66, 7.358, 17.243], [0.264, 2.629, 17.725], [6.958, 7.314, 14.619], [0.333, 7.951, 18.292], [0.517, 7.997, 14.786], [0.701, 5.082, 17.458], [3.601, 0.775, 15.734], [7.29, 2.656, 14.92], [3.632, 2.18, 17.305], [2.16, 3.555, 17.945], [7.332, 0.548, 15.138], [9.162, 0.476, 14.66], [9.041, 3.437, 18.395], [7.926, 9.188, 11.602], [5.786, 7.312, 18.557], [4.035, 1.65, 14.094], [5.306, 2.462, 11.908], [1.717, 1.081, 15.614]]}, "run_times": ["melt and quench of 2 cells with the learned potential PET-MAD, 64 runs (168 atoms): 1,980 to 5,431 s each on 4 vCPUs (AMD EPYC, Intel Xeon).", "r²SCAN relaxation, 128 runs (168 atoms): 87 to 1,129 s each on 16 vCPUs (AMD EPYC, Intel Xeon).", "HSE06 single point, 4 runs (168 atoms): 411 to 964 s each on 16 vCPUs (AMD EPYC, Intel Xeon)."]}